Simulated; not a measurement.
{"formula": "Y6PdTe2", "space_group": "Pnma", "property": "surface energy and work function", "of": {"face": "(1 0 0)", "termination": "YTe, with Y at 1.70 Å beneath it as cut"}, "method": {"name": "r²SCAN+rVV10 on a slab", "program": "dft"}, "notes": ["The cut breaks 17.2 Y–Te (3.07 to 3.35 Å) and 8.6 Y–Y (3.93 Å) bonds per nm², for the two new faces together.", "The slab is bare and stoichiometric. A learned potential (PET-OMat) chose its cut and starting positions, from which r²SCAN+rVV10 relaxed it.", "The values leave out spin–orbit coupling."], "caution": "Some of these results are doubtful; see the notes after them.", "values": {"surface_energy_J_per_m2": null, "work_function_eV": null}, "structure": {"cell": {"a": 21.831, "b": 4.017, "c": 11.565}, "sites": [["Y", "4c", 0.0042, 0.25, 0.115], ["Y", "4c", 0.1099, 0.25, 0.7973], ["Y", "4c", 0.1585, 0.25, 0.5225], ["Y", "4c", 0.2637, 0.25, 0.2362], ["Y", "4c", 0.3585, 0.25, 0.5577], ["Y", "4c", 0.4742, 0.25, 0.8806], ["Pd", "4c", 0.4245, 0.25, 0.1258], ["Te", "4c", 0.1238, 0.25, 0.2626], ["Te", "4c", 0.236, 0.25, 0.9512]], "relaxed_in": "r²SCAN+rVV10", "starting_structure": "a calculated one from the Materials Project", "slab": {"atoms": 36, "thickness_A": 21.8, "surface_cell": {"a": 4.02, "b": 11.56, "gamma": 90.0}}}, "ground_state": {"method": "r²SCAN+rVV10", "program": "dft", "energy_above_hull_meV_per_atom": 0, "magnetic_order": "ferromagnetic"}, "notes_on_the_results": {"notes": ["More than 3.5 Å below the face, neighbouring atoms move 0.5 Å against each other as the slab relaxes, so it may no longer be a piece of this crystal. So its figures are unreliable, and none is given as a value.", "The remaining notes are on the crystal's structure and ground state.", "One compound that might be among its lowest competing phases, Y₈Te₃ (from the Materials Project, space group C2/m, with 44 atoms in its primitive cell), went uncalculated, so the energy above the hull may be too low.", "DFT often gives a metal weak moments that the real one lacks, so this one's may not be real."], "on_the_method": {"known_error": "None applies, since it gives no value."}}, "run_times": {"this_property": ["The learned potential PET-OMat, first guess at the structure, which DFT may not use (36 atoms): 8 s on 4 vCPUs (Intel Xeon).", "The learned potential PET-OMat, screening and relaxations of candidate slabs, 4 runs: from 55 s (at most 96 atoms, 1 face) to 3.7 min (at most 108 atoms, 6 faces) on 16 vCPUs (AMD EPYC), summing to 9.4 min.", "r²SCAN+rVV10 relaxation in a fixed cell, with its SCF unconverged, 3 runs (36 atoms, spin-polarised, cell with vacuum): from 14 min (18 k-points) to 25 min (36 k-points) on 16 vCPUs (AMD EPYC), summing to 60 min.", "r²SCAN+rVV10 relaxation in a fixed cell, 3 runs (36 atoms, spin-polarised, cell with vacuum): from 98 min (18 k-points, 4 steps) to 4.2 h (36 k-points, 14 steps) on 32 vCPUs, summing to 8.1 h.", "r²SCAN+rVV10 relaxation in a fixed cell (36 atoms, 18 k-points, spin-polarised, cell with vacuum, 4 steps): 22 min on 16 vCPUs (AMD EPYC).", "r²SCAN+rVV10 single point, with its SCF unconverged, 4 runs (36 atoms, spin-polarised, cell with vacuum): from 24 min (42 k-points) to 41 min (70 k-points) on 16 vCPUs (AMD EPYC), summing to 2.0 h.", "r²SCAN+rVV10 single point, 6 runs (36 atoms, spin-polarised): from 7.3 min (294 k-points) to 1.8 h (42 k-points, cell with vacuum) on 32 vCPUs, summing to 5.5 h.", "r²SCAN+rVV10 single point, 4 runs (36 atoms, spin-polarised): from 12 min (210 k-points) to 41 min (252 k-points) on 16 vCPUs, summing to 94 min.", "Together these used 518 vCPU-hours.", "These runs were for 4 cuts of its faces together."]}}